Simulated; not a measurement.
{"formula": "ThPd", "space_group": "Pnma", "property": "Bader charges", "method": {"name": "r²SCAN, with Bader's analysis of the density", "program": "our DFT code", "known_error": "In our tests on over 100 crystals, our DFT code's and VASP's mean charges of an element differed by 0.01 e in the median, and by about 0.3 e at most, in perchlorates, where our DFT code's match a calculation with all the electrons."}, "notes": ["A Bader charge is not an oxidation state: in a salt it's usually smaller, and in an alloy it also counts how the atoms share the space.", "Our own script averages the atoms' charges, and gives any maximum of the density on a bond between two like atoms of a non-metal or metalloid to those atoms.", "Electrons between the atoms, as in an electride, count as an atom's unless the density has a maximum there.", "The values leave out spin–orbit coupling."], "structure": {"cell": {"a": 7.313, "b": 4.562, "c": 5.856}, "sites": [["Th", "4c", 0.1804, 0.25, 0.1396], ["Pd", "4c", 0.0477, 0.25, 0.6492]], "relaxed_in": "r²SCAN", "starting_structure": "a measured one from the Crystallography Open Database"}, "values": {"mean_charges_e": {"Th": 1.5, "Pd": -1.5}, "mean_basin_volumes_Å3": {"Th": 24.4, "Pd": 24.5}}, "ground_state": {"method": "r²SCAN", "program": "our DFT code", "energy_above_hull_meV_per_atom": 0, "magnetic_order": "none"}, "run_times": {"this_property": ["Our DFT code, r²SCAN single point with Bader charges (8 atoms, 480 k-points): 53 s on 4 vCPUs (AMD EPYC)."]}}